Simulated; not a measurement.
{"formula": "Sr2BeO3", "space_group": "Cmce", "property": "relaxed structure and formation energy", "method": {"name": "r²SCAN", "program": "dft", "known_error": "On oxides and halides in our tests, it missed measured formation enthalpies by 0.07 eV per atom and volumes by 1% on average. Its competing phases and elements may have used any of our builds. Put on one zero, their energies agreed within 0.13 meV per atom in nine of ten, but about one magnetic run in fifty ended in another state."}, "notes": ["A learned potential took the relaxation's first steps, and DFT finished it. No distortion of lower symmetry was looked for, except any that an order of spins or orbitals brings, so the crystal may be unstable against one.", "The hull is built from a list of measured and predicted phases of these elements, in the same method. Most of those were relaxed by a learned potential and then loosely by DFT, which in a few left the potential's cell as it was.", "A label such as Sr1 counts that element's sites, in the structure's order.", "The formation energy is relative to fcc Sr (ferromagnetic in r²SCAN, unlike the real metal; the moments lower that metal by about 8 meV per Sr atom), hcp Be and O₂ molecules.", "Our list of phases has no other structure of this formula, so none was compared.", "The gap in r²SCAN is typically 20 to 30% too narrow, by our tests."], "values": {"formation_energy_eV_per_atom": -2.967, "energy_above_hull_meV_per_atom": 15, "cohesive_energy_eV_per_atom": 5.62, "band_gap_eV": 4.5, "gap_is_direct": false, "least_direct_gap_eV": 4.6, "density_g_per_cm3": 4.85, "volume_Å3_per_atom": 13.24, "magnetic_order": "none", "dimensions_of_bonding": 3, "is_polar": false, "nearest_neighbours_Å": {"Be–O": 1.63, "Sr–O": 2.48}, "neighbours": {"Sr1": "7 O at 2.52 to 2.82 Å [2 more O at 3.51 Å]", "Sr2": "7 O at 2.48 to 2.65 Å", "Be": "4 O (2 at 1.63, 1 at 1.69 and 1 at 1.75 Å) [BeO₄ tetrahedron, angles 107 to 113°]", "O1": "2 Be at 1.63 Å (162° apart) and 4 Sr (2 at 2.55 and 2 at 2.82 Å)", "O2": "1 Be at 1.75 Å and 5 Sr at 2.48 to 2.65 Å", "O3": "1 Be at 1.69 Å and 5 Sr (2 at 2.53, 1 at 2.54 and 2 at 2.65 Å)"}, "shortest_distances_of_other_pairs_Å": {"Sr–Be": 2.86, "Sr–Sr": 3.2, "Be–Be": 3.22}, "lowest_mixture_of_other_formulas": [{"formula": "SrO", "space_group": "Fm-3m", "share_of_atoms": 0.556, "formation_energy_eV_per_atom": -2.976, "structure_is_from": "the Materials Project"}, {"formula": "SrBe3O4", "space_group": "P-62c", "share_of_atoms": 0.444, "formation_energy_eV_per_atom": -2.989, "structure_is_from": "the Materials Project"}], "energy_above_that_mixture_meV_per_atom": 15}, "structure": {"cell": {"a": 5.264, "b": 10.491, "c": 11.51}, "sites": [["Sr", "8f", 0, 0.0586, 0.1487], ["Sr", "8f", 0, 0.1463, 0.5769], ["Be", "8f", 0, 0.2446, 0.3308], ["O", "8e", 0.25, 0.2693, 0.25], ["O", "8f", 0, 0.0822, 0.3666], ["O", "8f", 0, 0.1584, 0.9479]], "relaxed_in": "r²SCAN", "before_relaxation": {"source": "a calculated one from the Alexandria database", "space_group": "Cmce", "cell": {"a": 5.302, "b": 10.62, "c": 11.594}, "sites": [["Sr", "8f", 0, 0.0584, 0.1483], ["Sr", "8f", 0, 0.146, 0.5765], ["Be", "8f", 0, 0.2439, 0.3311], ["O", "8e", 0.25, 0.2689, 0.25], ["O", "8f", 0, 0.0818, 0.3664], ["O", "8f", 0, 0.1587, 0.9479]]}}, "notes_on_the_results": {"notes": ["Through its 7 O, Sr1 shares faces with 3 Sr and 1 Be, edges with 5 Sr and 2 Be, and corners with 7 Sr and 2 Be. Through its 7 O, Sr2 shares a face with 1 Sr, edges with 7 Sr and 4 Be, and corners with 9 Sr and 1 Be. Through its 4 O, Be shares a face with 1 Sr, edges with 6 Sr, and corners with 3 Sr and 2 Be (Be–O–Be 162°).", "The relaxed crystal is itself among the listed phases, one from Alexandria.", "No moments survive from a start with parallel spins.", "The band gap is indirect, from Γ to the zone-boundary point k = (0, 1, 0). The least direct gap lies at the zone-boundary point k = (0, 1, 0). Here k is in the reciprocal axes of the conventional cell."]}, "run_times": {"relaxation_and_ground_state": ["The learned potential PET-MAD, first guess at the structure, which DFT may not use (24 atoms): 21 s on 4 vCPUs (AMD EPYC).", "r²SCAN single point, 2 runs (24 atoms): 17 s (30 k-points, spin-polarised) and 18 s (144 k-points) on 4 vCPUs (Intel Xeon).", "r²SCAN relaxation (24 atoms, 30 k-points, 5 steps): 18 s on 4 vCPUs (AMD EPYC).", "r²SCAN single point with band energies, 2 runs (24 atoms, 30 k-points): 10 s (bands at 8 k-points) and 34 s (bands at 56 k-points) on 4 vCPUs (Intel Xeon 6975P-C).", "Together these used 7.9 vCPU-minutes."]}}